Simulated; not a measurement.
{"formula": "TiCoPt2", "space_group": "I4/mmm", "property": "electric field gradients and quadrupole couplings", "method": {"name": "r²SCAN", "program": "dft", "known_error": "These runs use the DFT code's usual PAW data, as the ground state did."}, "notes": ["The gradients are for atoms at rest. Vzz is the tensor's principal value of largest size. A coupling is the size of eQVzz/h, for the isotope's tabulated quadrupole moment Q (Stone, IAEA, INDC(NDS)-0833, 2021).", "Spin–orbit coupling is left out, which can move the gradients at and beside Pt. In our tests it moved some heavy elements' by next to nothing, and Bi's in Bi₂Se₃ by over half.", "We haven't compared a gradient at Pt with measurement, so the known error doesn't cover it.", "The gradients are those of the magnetic state, whose order, uneven filling of the orbitals or slight distortion can give a site a gradient or an asymmetry that the structure's symmetry forbids. Where it makes a site's atoms differ, the largest is given. An NQR line leaves out the hyperfine field of that order, which would split it.", "The remaining notes are on the crystal's structure and ground state.", "r²SCAN can give a metal moments that are too large, or that the real one lacks, and can choose the wrong order."], "caution": "Some of these results are doubtful; see the notes after them.", "structure": {"cell": {"a": 3.853, "c": 7.628}, "sites": [["Ti", "2a", 0, 0, 0], ["Co", "2b", 0, 0, 0.5], ["Pt", "4d", 0, 0.5, 0.25]], "relaxed_in": "r²SCAN", "starting_structure": "a calculated one from the Alexandria database"}, "values": {"sites": {"Ti": {"Vzz_1e21_V_per_m2": -1.39, "asymmetry": 0.0, "isotope": "49Ti", "quadrupole_coupling_size_MHz": 8.31, "highest_NQR_line_MHz": 1.78}, "Co": {"Vzz_1e21_V_per_m2": -4.56, "asymmetry": 0.0, "isotope": "59Co", "quadrupole_coupling_size_MHz": 46.3, "highest_NQR_line_MHz": 9.93}, "Pt": {"Vzz_1e21_V_per_m2": 4.14, "asymmetry": 0.0, "Vzz_axis": "along c"}}}, "ground_state": {"method": "r²SCAN", "program": "dft", "energy_above_hull_meV_per_atom": 0, "magnetic_order": "ferromagnetic"}, "notes_on_the_results": {"notes": ["By Löwdin's projections in the DFT code, Pt's d orbitals hold 8.94 electrons, and dxy + dx²−y² − (dxz + dyz)/2 − dz² is −0.03, with z along the axis of Vzz. These counts move charge from anions to cations, so they compare only between sites with like neighbours, and to about 0.03 electron. A positive imbalance makes Vzz more positive, but uneven p orbitals, which aren't counted, often outweigh it.", "The gradient at Pt is what is left of large parts that cancel.", "At Ti and Co, a coarser mesh of k-points may change the gradient by up to a quarter, or by 0.04 × 10²¹ V/m² where it is small."]}, "run_times": {"this_property": ["r²SCAN single point with electric field gradients (4 atoms, 18,000 k-points, spin-polarised): 45 s on 16 vCPUs (Intel Xeon).", "r²SCAN single point with electric field gradients on a coarser k-mesh as a check (4 atoms, 6,615 k-points, spin-polarised): 2.6 min on 4 vCPUs (Intel Xeon).", "r²SCAN single point (4 atoms, 3,456 k-points, spin-polarised): 86 s on 4 vCPUs (AMD EPYC).", "Together these used 28 vCPU-minutes."]}}